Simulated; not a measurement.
{"material": "amorphous Ge₁₇In₁₂Ag₅Te₆₆", "nominal_atomic_percent": {"Ag": 5.0, "Ge": 17.0, "In": 12.0, "Te": 66.0}, "how_its_cells_were_made": "The learned potential PET-MAD-S 1.6 cooled 6 melts of about 100 atoms (starting temperature 900 to 1000 K) at 6.7 to 8.1 K/ps, under 1 GPa and with its pressure corrected to DFT's, to 45% of their starting temperature, and then to 300 K in a few ps. VASP, in r²SCAN+rVV10 without spin, then relaxed each glass's atoms and volume at 0 K. The melts were cooled under a load, which was chosen to bring six trial glasses near their measured densities. So fast a quench leaves more disorder than a real glass has, and the composition may really crystallise or unmix.", "cell": "Number 2 of 6. One cell's values scatter about the glass's.", "atoms_in_the_cell": {"Ag": 5, "Ge": 17, "In": 13, "Te": 67}, "structure": {"method": "A learned potential's quench, last relaxed in r²SCAN+rVV10 by our DFT code.", "cubic_cell_side_angstrom": 14.948, "positions_angstrom": {"Ag": [[13.86, 9.43, 6.52], [2.14, 10.22, 3.1], [3.83, 7.68, 14.83], [6.37, 0.69, 2.96], [11.74, 3.01, 12.6]], "Ge": [[0.43, 14.61, 5.34], [10.41, 8.48, 0.56], [11.66, 4.19, 9.1], [4.66, 8.74, 12.29], [6.42, 11.21, 1.62], [4.7, 3.29, 12.53], [9.45, 6.45, 5.69], [7.65, 12.49, 12.73], [9.39, 14.48, 11.45], [3.74, 14.84, 6.03], [4.37, 13.71, 13.8], [5.69, 5.43, 10.66], [7.57, 2.32, 9.32], [8.54, 2.64, 13.82], [2.39, 11.97, 14.0], [9.3, 8.57, 2.84], [8.38, 12.79, 4.99]], "In": [[1.45, 12.11, 8.78], [8.15, 9.35, 10.45], [7.0, 4.92, 2.21], [13.88, 12.91, 12.7], [9.98, 7.32, 13.13], [13.75, 14.86, 9.49], [13.76, 6.73, 14.0], [4.39, 7.5, 4.03], [9.93, 0.48, 6.93], [1.76, 3.88, 5.13], [0.67, 4.34, 10.06], [11.79, 13.75, 3.69], [5.1, 11.2, 5.94]], "Te": [[0.67, 8.64, 12.95], [3.16, 1.13, 13.74], [3.53, 10.99, 11.43], [2.56, 13.5, 4.09], [10.47, 0.72, 13.62], [6.75, 13.68, 0.06], [6.98, 9.9, 13.11], [14.87, 4.08, 14.77], [10.27, 11.06, 14.67], [12.77, 7.78, 1.43], [5.41, 13.41, 11.35], [5.64, 12.87, 3.64], [9.15, 11.43, 2.52], [14.54, 10.81, 14.49], [10.68, 8.73, 5.07], [5.52, 4.98, 4.71], [11.85, 13.18, 10.76], [14.66, 10.79, 4.25], [7.48, 5.93, 13.19], [9.54, 5.69, 3.14], [3.62, 10.38, 0.83], [6.57, 7.22, 0.61], [10.19, 1.48, 9.56], [6.53, 2.5, 0.91], [6.8, 1.19, 11.72], [2.4, 5.54, 7.4], [2.27, 6.74, 2.37], [3.02, 4.06, 2.58], [3.15, 2.52, 10.31], [9.39, 0.09, 2.89], [4.65, 3.97, 8.42], [3.08, 0.5, 1.58], [13.62, 9.6, 10.51], [12.53, 11.29, 2.53], [13.82, 2.5, 8.44], [5.57, 8.01, 9.79], [12.49, 3.19, 1.23], [5.9, 1.37, 5.65], [9.84, 2.22, 4.76], [2.19, 6.47, 11.29], [13.67, 0.9, 3.92], [14.21, 13.14, 7.19], [2.84, 5.22, 13.62], [11.04, 4.53, 6.48], [11.73, 9.87, 8.36], [0.95, 13.55, 1.07], [1.09, 13.9, 10.99], [7.03, 6.33, 6.72], [13.74, 14.79, 14.8], [8.26, 4.8, 10.23], [14.56, 2.76, 12.29], [10.87, 12.86, 6.27], [8.17, 11.85, 9.11], [10.33, 4.42, 0.07], [7.7, 10.48, 6.7], [12.08, 5.8, 11.95], [0.89, 9.38, 8.73], [3.06, 9.35, 5.67], [9.99, 7.72, 8.9], [4.06, 13.02, 7.96], [1.8, 1.47, 6.81], [10.77, 9.92, 12.06], [13.56, 6.25, 9.06], [6.73, 9.04, 3.67], [7.23, 14.43, 7.21], [14.59, 6.63, 6.37], [14.05, 4.52, 4.66]]}}, "density": {"method": "The volume that VASP's r²SCAN+rVV10 gave after the learned potential's quench.", "known_error": "It was about 4% under the measured density in 32 chalcogenide glasses and films.", "g_per_cm3": 5.87}, "thermal_conductivity": {"method": "Calculated by the harmonic theory of Allen and Feldman, in r²SCAN+rVV10 without spin, by our plane-wave PAW DFT code. That relaxed the cell's atoms again at its volume, to 0.003 eV/Å, and found its force constants by perturbation theory, at 420 eV and Γ. They were interpolated to 4×4×4 wavevectors. The long-ranged forces of the Born charges are left out in this cell, where the filled and empty levels at that k-point, which may be a defect's, lie within 0.5 eV, and the levels there are smeared by 0.05 eV. A mode's diffusivity sums its couplings to the others by the heat flux, and we gave that sum's delta function a Gaussian's standard deviation of 0.29 meV, which is four spacings of the lower half of the modes. The modes have Bose–Einstein statistics, and the structure is frozen at every temperature. Anharmonicity, the long free paths of sound waves, any electrons' heat and a film's interfaces are left out.", "known_error": "It usually reads low, and it failed its check on changes. For about 35 chalcogenide glasses and films at room temperature, it gave a median of about 0.75 of the measured value, and 0.6 to 1.15 for eight in ten. Most bulk selenides read about 0.7, as did Ge₂Sb₂Te₅, the best-measured film, while one laboratory's films and two Te-rich glasses mostly read high. It followed the changes among bulk Ge–Ga–Se glasses, but among like tellurides it did worse than assuming none. Other temperatures are unchecked, and many such glasses soften or crystallise below 600 K.", "at_300_k_w_per_m_k": 0.149, "along_x_y_and_z_at_300_k_w_per_m_k": [0.157, 0.149, 0.143], "by_temperature_w_per_m_k": {"100 K": 0.14, "150 K": 0.146, "200 K": 0.148, "250 K": 0.149, "300 K": 0.149, "400 K": 0.15, "500 K": 0.15, "600 K": 0.15}}, "run_times": ["r²SCAN+rVV10 relaxation, perturbation theory and Allen–Feldman sums in our DFT code (102 atoms): 4,792 s on 16 vCPUs (AMD EPYC)."]}